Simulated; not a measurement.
{"formula": "Zr3NiIrCuAl3", "space_group": "P-6", "property": "plasma frequency and Fermi velocity", "method": {"name": "r²SCAN", "program": "The DFT code and BoltzTraP2 26.3.1", "known_error": "In our tests on 28 metals, its plasma frequencies missed the measured ones by 13% in the median and were mostly too high, most of all in the magnets Fe and FeSn, at 1.7 and 2.6 times the measured."}, "notes": ["BoltzTraP2 interpolated the bands from 406 irreducible k-points. The sums over the Fermi surface are at 300 K, without spin–orbit coupling. The plasma frequency is Drude's, unscreened. All electrons are taken to have one mean free path λ, which isn't calculated. Correlations that make electrons heavier are left out."], "caution": "Some of these results are doubtful; see the notes after them.", "structure": {"cell": {"a": 6.979, "c": 3.541}, "sites": [["Zr", "3j", 0.0032, 0.4053, 0], ["Ni", "1a", 0, 0, 0], ["Ir", "1d", "1/3", "2/3", 0.5], ["Cu", "1f", "2/3", "1/3", 0.5], ["Al", "3k", 0.246, 0.2427, 0.5]], "relaxed_in": "r²SCAN", "starting_structure": "a calculated one from the Open Quantum Materials Database"}, "values": {"plasma_frequency_eV": 3.01, "rms_fermi_velocity_1e5_m_per_s": 4.53, "resistivity_times_mean_free_path_1e-16_ohm_m2": 25.9, "lowest_plasma_frequency_eV": 0.92, "highest_plasma_frequency_eV": 5.05, "resistivity_times_mean_free_path_along_best_axis_1e-16_ohm_m2": 9.35, "resistivity_times_mean_free_path_along_worst_axis_1e-16_ohm_m2": 228}, "ground_state": {"method": "r²SCAN", "program": "dft", "energy_above_hull_meV_per_atom": 3, "magnetic_order": "none"}, "notes_on_the_results": {"notes": ["The plasma frequency is 0.92 eV in the ab plane and 5.05 along c, with a root mean square of 3.01. On their own k-mesh, these sums have 0.28 states per eV and atom at the Fermi level.", "The resistivity times λ is 228 × 10⁻¹⁶ Ω m² in the ab plane and 9.35 along c, with a harmonic mean of 25.9.", "Its free electrons move almost only along one direction. Such a metal often opens a gap by a Peierls distortion, which needs a larger cell or less symmetry than the relaxation allows."]}, "run_times": {"this_property": ["r²SCAN single point with band energies (9 atoms, 396 k-points, bands at 63 k-points): 22 s on 4 vCPUs (AMD EPYC).", "r²SCAN single point with band energies, 4 runs (9 atoms, 396 k-points): from 18 s (bands at 180 k-points) to 21 s (bands at 320 k-points) on 16 vCPUs (AMD EPYC), summing to 81 s.", "BoltzTraP2, band interpolation and Boltzmann transport, 3 runs (9 atoms, 5 bands): from 3 s (63 irreducible k-points) to 4 s (406 irreducible k-points) on 4 vCPUs (Intel Xeon), summing to 10 s.", "Together these used 24 vCPU-minutes."]}}